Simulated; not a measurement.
{"material": "amorphous SiO₂/largely crystalline HfO₂ with an oxide layer of 75% Y and 25% Nb", "family": "dipole layers between amorphous silica and largely crystalline hafnia", "design": {"dopant": "Nb", "codopant": "Y", "share": 75}, "added_cations_1e14_per_cm2": {"Nb": 1.81, "Y": 5.44}, "method": "Learned potentials made this structure. NEP89 quenched the two films, and PET-MAD relaxed them, and then, with every mass set to 25 u, melted the middle of the stack at 5000 K, held it at 3200 K for 4.5 ps, cooled it to 1400 K in 9 ps and then to 100 K, and relaxed it. r²SCAN at 500 eV (PAW, Γ point, dipole correction) then relaxed it for up to 12 steps, towards 0.12 eV/Å. Atoms tagged 0 stayed where the potentials put them, and those tagged 2 moved as one body. The undoped stacks' and crystalline oxides' values were calculated beforehand in the DFT code, with the same PAW files. A threshold shift is the vacuum step of a blank, which is the same stack with a layer of HfO₂, less this stack's.", "check_against_measurements": "This method missed its check: for six elements, differences between mean shifts were 0.32 V off, where 0.25 was allowed and predicting no change gives 0.44. That supports a large change's direction, and not its size. The other quantities are unchecked. No measured shift was compared for Nb. Measured with Y alone, in other stacks: −0.14 V for 0.1 nm of its oxide, and −0.22 V for 0.7 nm (Zheng et al., IEEE Transactions on Electron Devices, 2022).", "limits": "There is no silicon channel, gate metal or fixed charge, and the layer was put at the interface by hand. The potentials have no explicit long-range electrostatics. PET-MAD's energies favour large dipoles more than r²SCAN's do, so it probably exaggerates differences between layers. The slab's free faces can set its gap. The melt's height is fixed by an assumed volume for each oxide, which the added thickness mostly repeats.", "note": "This is one small glass. Its step scatters from glass to glass by 0.6 to 1.2 V, depending on the layer, so only the mean of many is a prediction. A state's shares are as the DFT code divides it among the atoms, and another division would give other shares.", "zero_of_the_shifts": "The blank only adds HfO₂ to HfO₂, which should shift nothing, yet its vacuum step lies 0.26 ± 0.05 V from that of the stack with no layer, for an unknown cause. So the zero of these shifts is unsure by about that much, and those from the blank were mostly more negative than the measured ones.", "threshold_shift_of_all_cells_V": {"mean": -0.374, "standard_error": 0.071, "cells": 128, "mean_from_the_stack_with_no_layer": -0.109}, "r2SCAN": {"vacuum_step_hafnia_less_silica_eV": -0.889, "slab_gap_eV": 3.967, "highest_filled_state_shares": {"O": 0.96, "Si": 0.01, "Hf": 0.01, "Y": 0.02, "Nb": 0.0}, "lowest_empty_state_shares": {"O": 0.38, "Si": 0.0, "Hf": 0.4, "Y": 0.03, "Nb": 0.18}, "threshold_shift_V": -0.936, "largest_force_left_eV_per_angstrom": 0.852, "dopants": {"Nb": {"effective_coordination_number": 3.87, "oxygen_bond_angstrom": 1.862, "share_of_its_oxygens_on_Si": 0.0, "share_of_its_oxygens_on_Hf": 0.5}, "Y": {"effective_coordination_number": 5.42, "oxygen_bond_angstrom": 2.271, "share_of_its_oxygens_on_Si": 0.42, "share_of_its_oxygens_on_Hf": 0.5}}, "Si_O_Si_bridges": 42, "oxygens_on_one_Si": 11, "O_O_bonds": 0}, "structure_from_the_learned_potentials": {"cell_angstrom": [10.5, 10.5, 29.0], "elements": "O Si O O O O O O Si Si O O O Si O O O Si O O Si O O O Si Si O Si Si Si Si O O O O O O Si Si O Si O Si O O O O O Si Si O O O Si O O O Si O O Si O Si O O Si Si O O O O O Hf O O O Hf O O O O O O O O O Hf O Hf O O O O O O O Hf O O O O O Hf O Hf O O O Hf O Hf Hf Hf O O O Hf O Hf Hf O O O Hf Hf O Hf O Hf O O Hf O O O Hf O Hf Hf Hf O Hf O O O O O Y Y Y Y O O Nb O Y O Y O O O O O O Nb O", "tags": "1100001100011111010100011011000110001000100101011100010010010101011010002121112222112222121221221112211112122222121211112112212221221111121221111111111111111111111111", "positions_angstrom": [[9.115, 3.966, 12.134], [0.455, 1.54, 8.87], [7.84, 9.416, 5.506], [8.157, 5.403, 7.295], [1.144, 0.239, 5.752], [3.814, 4.537, 5.493], [7.78, 9.46, 9.975], [6.482, 1.015, 9.638], [5.002, 1.686, 6.028], [2.759, 5.348, 6.456], [5.724, 2.92, 5.282], [6.321, 2.635, 12.247], [5.205, 9.192, 10.011], [5.115, 9.027, 11.62], [7.298, 5.823, 11.491], [5.175, 7.428, 11.965], [7.448, 3.324, 8.803], [8.853, 5.26, 11.274], [1.737, 1.59, 7.874], [3.807, 9.845, 12.054], [8.158, 5.497, 5.667], [0.932, 2.723, 5.554], [3.029, 6.828, 5.874], [9.16, 5.016, 9.662], [10.214, 8.008, 11.656], [9.995, 9.21, 8.558], [10.265, 8.626, 10.081], [1.132, 4.056, 15.105], [6.322, 9.556, 6.072], [4.019, 7.942, 6.49], [8.679, 4.283, 8.345], [5.35, 5.87, 9.799], [8.8, 8.603, 12.237], [1.177, 5.092, 6.354], [6.14, 9.698, 7.69], [0.122, 8.522, 5.51], [1.314, 3.349, 13.71], [4.744, 5.787, 8.352], [5.435, 4.437, 5.737], [9.903, 0.354, 8.608], [5.694, 5.97, 11.383], [5.652, 0.36, 5.411], [0.051, 3.935, 6.132], [4.825, 4.736, 12.041], [9.838, 3.474, 7.527], [5.037, 3.135, 9.938], [8.956, 8.503, 7.546], [1.505, 0.678, 12.414], [3.072, 0.748, 12.601], [6.103, 2.418, 8.955], [4.578, 7.365, 7.926], [5.369, 8.294, 5.658], [9.338, 4.465, 5.178], [8.001, 9.816, 11.59], [8.583, 6.984, 5.267], [2.973, 9.179, 6.399], [0.394, 2.353, 10.16], [1.333, 9.26, 6.356], [5.412, 1.902, 7.573], [3.764, 2.129, 12.056], [9.041, 8.372, 5.924], [5.194, 9.259, 15.728], [1.845, 1.586, 6.255], [8.616, 0.714, 12.061], [5.596, 4.886, 7.299], [4.976, 3.134, 11.594], [6.399, 9.957, 9.253], [3.397, 1.702, 5.845], [0.839, 8.303, 12.763], [3.217, 5.222, 8.038], [0.969, 8.95, 7.913], [6.674, 5.241, 5.038], [6.452, 7.75, 23.536], [3.32, 0.442, 14.198], [10.408, 6.012, 23.909], [1.89, 1.045, 19.163], [0.025, 0.546, 19.757], [9.709, 2.523, 20.2], [2.35, 9.508, 23.956], [5.155, 9.499, 23.905], [2.668, 4.252, 22.132], [10.449, 4.264, 21.946], [3.905, 9.512, 20.304], [4.204, 2.601, 20.187], [2.35, 6.002, 23.95], [7.924, 0.754, 22.145], [6.45, 0.751, 23.532], [7.596, 9.504, 23.962], [0.179, 4.527, 19.805], [10.455, 0.755, 21.949], [6.446, 9.305, 19.749], [10.4, 2.515, 23.9], [2.674, 0.753, 22.141], [2.447, 4.769, 15.748], [5.205, 7.745, 21.947], [7.927, 7.758, 22.151], [2.816, 9.666, 18.44], [4.232, 4.357, 18.004], [6.946, 1.762, 19.841], [5.198, 4.25, 21.94], [2.344, 2.507, 23.951], [3.293, 2.312, 16.507], [5.507, 0.47, 19.904], [9.301, 9.541, 20.356], [4.315, 0.626, 15.922], [10.457, 7.769, 21.956], [10.404, 5.242, 15.097], [7.921, 4.259, 22.139], [3.788, 6.002, 22.423], [7.591, 2.504, 23.951], [9.039, 6.008, 22.435], [1.201, 4.256, 23.529], [9.026, 3.958, 15.926], [5.204, 0.746, 21.944], [7.954, 2.48, 16.756], [5.153, 5.995, 23.901], [5.211, 7.732, 19.72], [9.249, 7.453, 18.027], [10.221, 7.786, 19.745], [5.224, 4.482, 19.828], [5.149, 2.503, 23.898], [2.627, 10.048, 16.541], [5.52, 2.068, 15.125], [1.206, 7.758, 23.539], [1.201, 0.756, 23.534], [9.493, 0.906, 18.045], [3.79, 9.503, 22.428], [7.596, 6.001, 23.96], [9.034, 2.508, 22.426], [7.762, 0.103, 15.575], [10.406, 9.516, 23.92], [3.785, 2.504, 22.421], [6.874, 4.13, 18.678], [6.363, 7.33, 17.847], [6.485, 6.16, 20.036], [8.231, 2.603, 18.7], [3.711, 7.853, 18.26], [6.446, 4.252, 23.528], [3.062, 2.547, 18.44], [9.043, 9.508, 22.44], [2.675, 7.755, 22.144], [7.844, 5.967, 18.488], [1.67, 3.879, 18.753], [9.164, 5.998, 20.279], [5.059, 6.167, 15.475], [10.392, 9.994, 15.405], [9.935, 6.42, 11.588], [7.074, 1.341, 13.67], [10.416, 2.264, 12.394], [4.529, 4.0, 15.738], [1.744, 9.179, 14.585], [7.649, 7.848, 15.074], [1.085, 6.319, 19.352], [6.086, 7.633, 15.963], [4.441, 0.628, 18.166], [9.668, 7.281, 15.819], [9.402, 4.366, 18.213], [2.434, 6.163, 17.543], [3.972, 5.997, 20.303], [9.022, 2.215, 14.496], [7.989, 5.594, 16.416], [6.449, 9.81, 12.265], [1.338, 7.516, 16.127], [0.326, 3.043, 16.191], [9.281, 0.872, 15.987], [0.994, 9.213, 19.129]]}, "structure_after_r2SCAN": {"cell_angstrom": [10.5, 10.5, 29.0], "elements": "O Si O O O O O O Si Si O O O Si O O O Si O O Si O O O Si Si O Si Si Si Si O O O O O O Si Si O Si O Si O O O O O Si Si O O O Si O O O Si O O Si O Si O O Si Si O O O O O Hf O O O Hf O O O O O O O O O Hf O Hf O O O O O O O Hf O O O O O Hf O Hf O O O Hf O Hf Hf Hf O O O Hf O Hf Hf O O O Hf Hf O Hf O Hf O O Hf O O O Hf O Hf Hf Hf O Hf O O O O O Y Y Y Y O O Nb O Y O Y O O O O O O Nb O", "tags": "1100001100011111010100011011000110001000100101011100010010010101011010002121112222112222121221221112211112122222121211112112212221221111121221111111111111111111111111", "positions_angstrom": [[9.008, 4.082, 12.415], [0.456, 1.544, 8.866], [7.84, 9.416, 5.506], [8.157, 5.403, 7.295], [1.144, 0.239, 5.752], [3.814, 4.537, 5.493], [7.746, 9.365, 9.868], [6.441, 1.007, 9.641], [5.002, 1.686, 6.028], [2.759, 5.348, 6.456], [5.724, 2.92, 5.282], [6.55, 2.814, 11.909], [5.153, 9.196, 9.971], [5.101, 9.033, 11.574], [7.274, 5.874, 11.553], [5.15, 7.447, 11.951], [7.448, 3.324, 8.803], [8.798, 5.277, 11.342], [1.737, 1.59, 7.874], [3.806, 9.834, 12.054], [8.158, 5.497, 5.667], [0.932, 2.723, 5.554], [3.029, 6.828, 5.874], [9.071, 4.952, 9.747], [10.221, 7.979, 11.576], [9.995, 9.21, 8.558], [10.25, 8.593, 10.038], [1.201, 4.45, 14.456], [6.322, 9.556, 6.072], [4.019, 7.942, 6.49], [8.679, 4.283, 8.345], [5.355, 5.883, 9.804], [8.814, 8.574, 12.17], [1.177, 5.092, 6.354], [6.14, 9.698, 7.69], [0.122, 8.522, 5.51], [1.39, 3.587, 13.124], [4.744, 5.787, 8.352], [5.435, 4.437, 5.737], [9.903, 0.354, 8.608], [5.674, 5.996, 11.387], [5.652, 0.36, 5.411], [0.051, 3.935, 6.132], [4.831, 4.736, 12.05], [9.838, 3.474, 7.527], [5.013, 3.215, 9.812], [8.956, 8.503, 7.546], [1.641, 0.901, 11.31], [2.992, 0.807, 12.18], [6.114, 2.42, 8.931], [4.578, 7.365, 7.926], [5.369, 8.294, 5.658], [9.338, 4.465, 5.178], [8.026, 9.754, 11.448], [8.583, 6.984, 5.267], [2.973, 9.179, 6.399], [0.109, 2.653, 9.887], [1.333, 9.26, 6.356], [5.412, 1.902, 7.573], [4.006, 2.072, 11.928], [9.041, 8.372, 5.924], [4.777, 9.435, 14.897], [1.845, 1.586, 6.255], [8.642, 0.681, 11.741], [5.596, 4.886, 7.299], [5.079, 3.186, 11.456], [6.364, 9.954, 9.234], [3.397, 1.702, 5.845], [0.882, 8.342, 12.603], [3.217, 5.222, 8.038], [0.969, 8.95, 7.913], [6.674, 5.241, 5.038], [6.413, 7.988, 22.912], [2.694, 0.711, 13.795], [10.369, 6.25, 23.286], [1.813, 1.308, 18.635], [-0.052, 0.8, 19.197], [9.603, 2.748, 19.584], [2.311, 9.746, 23.333], [5.116, 9.737, 23.282], [2.63, 4.491, 21.509], [10.41, 4.502, 21.322], [3.91, 9.761, 19.717], [4.166, 2.82, 19.589], [2.312, 6.24, 23.327], [7.885, 0.992, 21.521], [6.411, 0.989, 22.909], [7.557, 9.742, 23.339], [0.106, 4.771, 19.236], [10.416, 0.993, 21.325], [6.412, 9.574, 19.072], [10.362, 2.753, 23.276], [2.635, 0.991, 21.518], [2.517, 5.098, 15.133], [5.166, 7.983, 21.324], [7.888, 7.996, 21.528], [2.751, 9.868, 17.99], [4.184, 4.548, 17.413], [6.894, 2.073, 19.067], [5.159, 4.488, 21.316], [2.305, 2.745, 23.328], [3.152, 2.593, 15.926], [5.494, 0.753, 19.266], [9.214, 9.78, 19.743], [4.032, 0.864, 15.348], [10.418, 8.007, 21.333], [10.499, 5.61, 14.305], [7.882, 4.497, 21.516], [3.75, 6.24, 21.799], [7.553, 2.742, 23.327], [9.0, 6.246, 21.812], [1.162, 4.494, 22.906], [9.047, 4.128, 14.751], [5.165, 0.984, 21.321], [8.048, 2.776, 15.931], [5.115, 6.233, 23.278], [5.244, 7.963, 19.086], [9.171, 7.69, 17.405], [10.126, 8.019, 19.125], [5.241, 4.682, 19.182], [5.11, 2.741, 23.275], [2.406, 10.322, 16.138], [5.357, 2.148, 14.538], [1.168, 7.996, 22.916], [1.162, 0.995, 22.91], [9.461, 1.138, 17.445], [3.751, 9.741, 21.804], [7.558, 6.239, 23.337], [8.995, 2.746, 21.802], [7.59, 0.146, 15.286], [10.367, 9.754, 23.296], [3.746, 2.742, 21.798], [6.784, 4.367, 17.863], [6.326, 7.555, 17.174], [6.48, 6.357, 19.354], [8.227, 2.911, 17.904], [3.718, 8.104, 17.667], [6.408, 4.49, 22.904], [2.987, 2.771, 17.879], [9.004, 9.746, 21.816], [2.636, 7.994, 21.521], [7.835, 6.152, 17.764], [1.642, 4.161, 18.18], [9.092, 6.251, 19.679], [5.077, 6.34, 14.883], [10.235, 9.794, 15.012], [9.937, 6.395, 11.562], [7.027, 1.346, 13.32], [10.508, 2.269, 12.055], [4.496, 4.206, 15.141], [1.863, 9.042, 14.43], [7.469, 8.044, 14.54], [1.027, 6.567, 18.877], [5.89, 7.92, 15.346], [4.357, 0.869, 17.546], [9.611, 7.473, 15.204], [9.357, 4.621, 17.725], [2.47, 6.251, 17.218], [3.958, 6.199, 19.635], [9.217, 1.898, 13.932], [8.163, 5.7, 15.694], [6.473, 9.805, 12.145], [1.304, 7.582, 15.877], [0.282, 3.509, 15.498], [9.221, 0.783, 15.51], [0.946, 9.462, 18.667]]}, "run_times": ["melt and quench of 2 cells with the learned potential PET-MAD, 64 runs (166 atoms): 2,129 to 5,341 s each on 4 vCPUs (AMD EPYC, Intel Xeon).", "r²SCAN relaxation, 128 runs (166 atoms): 112 to 781 s each on 16 vCPUs (AMD EPYC, Intel Xeon).", "HSE06 single point, 4 runs (166 atoms): 390 to 720 s each on 16 vCPUs (AMD EPYC, Intel Xeon)."]}